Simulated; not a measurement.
{"material": "Pb(111) on Ta₂O₅(110) (B-type pentoxide structure)", "family": "metal films on oxides and halides", "design": {"metal": "Pb(111)", "substrate": "Ta2O5(110)"}, "interface": "Pb(111) on Ta₂O₅(110) (B-type pentoxide structure)", "metal_structure": "fcc", "model": "A clean film on a clean face, at 0 K. It is strained to a common cell with at least six of its atoms to a layer, and never to a smaller one or a multiple of that, even where the two lattices match, so it usually meets the face at many different sites. The work of adhesion is the work to part them, or twice the metal's surface energy if that is less. The contact angle follows from it by the Young–Dupré equation.", "method": "r²SCAN+rVV10 with PAW at 450 eV, in the DFT code. The learned potential PET-MAD searched for the face's reconstruction and the film's placing, and DFT relaxed the lowest that it found, with the ceramic's lower half held and the film's outer layers rigid. There is no dipole correction. Each material's crystal and surface energy, and an insulator's band edges, were calculated once beforehand, and aren't among this design's timed runs.", "check_against_measurements": {"summary": "The work of adhesion was compared with published wetting, mostly read at second hand (Harding 1970, Ogino 1973, Li 1992, Gladkikh 2015, and others). Nearly all is of liquid drops, whose works were divided by 0.78, the median ratio of the liquids' measured tensions to the calculated surface energies. On 46 pairs, changes were 0.73 J/m² off, against 0.84 for predicting none, but changes of substrate alone were no better than predicting none, and Fe, Co and Ni on silica came out about 1 J/m² too low. So the least change is supported only for a change of metal. A single contact angle, fitted to all pairs, does better, at 0.60. Pairs that reacted in the laboratory were left out, though some are allowed here, such as Ti on MgO. The angle was not scored, and the height and the barrier are unchecked. Three pairs that were found later, on Y₂O₃ and BaTiO₃, were missed by 0.4 to 0.6 J/m², and leave those figures nearly as they are. Only 16 of the listed crystals were compared, so the rest are unchecked, as are films of Sb, Bi and compounds.", "properties": {"work of adhesion": {"bar": "missed, with an error in a change of 0.73 J/m² where at most 0.45 was allowed, and 73% of signs right where 80% were needed", "least_change_taken_as_resolved": "0.8 J/m²"}}, "failed": {"a work of adhesion's change between two substrates": "an error in a change of 0.68 J/m², against a bar of 0.45 and 0.60 for predicting no change"}}, "known_limit": "The work to part is the strained film's, while the metal's surface energy is the unstrained one. The contact angle, the cap on the work of adhesion and any interface energy therefore mix the two, and may be biased where the strain changes the film's area by over 5%, as it does in this cell. The size of that bias wasn't calculated.", "warnings": ["There is no Hubbard U, and no spin unless the metal is a magnet, so electrons that pass to the oxide's cations are poorly described."], "work_of_adhesion_J_per_m2": 0.56, "work_to_part_J_per_m2": 0.56, "work_to_part_before_sides_relax_J_per_m2": 0.73, "work_to_part_by_PET_MAD_J_per_m2": 0.3, "given_back_as_sides_relax_J_per_m2": {"film": 0.03, "ceramic": 0.13}, "contact_angle_degrees": 78, "metal_surface_energy_J_per_m2": 0.47, "ceramic_surface_energy_mean_of_both_faces_J_per_m2": 1.43, "first_layer_above_highest_ceramic_atom_angstrom": 2.4, "first_layer_to_nearest_ceramic_atom": {"Pb–O": {"least_angstrom": 2.75, "mean_angstrom": 3.18, "film_atoms": 13, "film_atoms_near_the_least": 4, "near_means_within_angstrom": 0.35}, "Pb–Ta": {"least_angstrom": 3.09, "mean_angstrom": 3.64, "film_atoms": 13, "film_atoms_near_the_least": 4, "near_means_within_angstrom": 0.35}}, "in_the_top_angstrom_of_a_cell_of_the_bare_face": "2 O and 1 Ta", "area_angstrom2": 146.7, "film_principal_strains": [0.0486, 0.0125], "angle_as_laid_between_film_shortest_in_plane_bond_and_face_shortest_repeat_degrees": 24.7, "k_mesh": [3, 2, 1], "electron_barrier_with_HSE06_edges_eV": 1.93, "ceramic_HSE06_gap_on_its_mesh_eV": 4.79, "barrier_range_over_the_middle_atoms_eV": 0.7, "barrier_definition": "The bulk's HSE06 conduction edge, lined up on the electrostatic potential at the slab's middle atoms, less the slab's r²SCAN+rVV10 Fermi level. The range is the span of those atoms' line-ups. That span is between single sites of a thin, relaxed slab, and isn't the mean's error. In 173 test designs the innermost atoms alone moved the mean by at most about 0.25 eV.", "bulk_HSE06_and_r2SCAN_edges_seconds_on_16_CPUs": 100, "crystals": ["Ta₂O₅ is indexed in C2/c, with a = 12.782 Å, b = 4.846 Å, c = 5.512 Å, β = 104.2°, as DFT relaxed it. It started from the Crystallography Open Database's entry 1528678, of Nb2O5, which PET-MAD relaxed first."], "structure_relaxed_by_PET_MAD": {"cell_angstrom": [[-7.081, 6.652, 0.0], [-7.887, -13.304, 0.0], [0.0, 0.0, 30.327]], "elements": ["O", "O", "O", "O", "Ta", "Ta", "Ta", "Ta", "O", "O", "O", "O", "O", "O", "O", "O", "O", "O", "O", "O", "Ta", "Ta", "Ta", "Ta", "O", "O", "O", "O", "O", "O", "O", "O", "Ta", "Ta", "Ta", "Ta", "O", "O", "O", "O", "O", "O", "O", "O", "O", "O", "O", "O", "Ta", "Ta", "Ta", "Ta", "O", "O", "O", "O", "O", "O", "O", "O", "Ta", "Ta", "Ta", "Ta", "O", "O", "O", "O", "O", "O", "O", "O", "O", "O", "O", "O", "Ta", "Ta", "Ta", "Ta", "O", "O", "O", "O", "O", "O", "O", "O", "Ta", "Ta", "Ta", "Ta", "O", "O", "O", "O", "O", "O", "O", "O", "O", "O", "O", "O", "Ta", "Ta", "Ta", "Ta", "O", "O", "O", "O", "Pb", "Pb", "Pb", "Pb", "Pb", "Pb", "Pb", "Pb", "Pb", "Pb", "Pb", "Pb", "Pb", "Pb", "Pb", "Pb", "Pb", "Pb", "Pb", "Pb", "Pb", "Pb", "Pb", "Pb", "Pb", "Pb", "Pb", "Pb", "Pb", "Pb", "Pb", "Pb", "Pb", "Pb", "Pb", "Pb", "Pb", "Pb", "Pb", "Pb", "Pb", "Pb", "Pb", "Pb", "Pb", "Pb", "Pb", "Pb", "Pb", "Pb", "Pb", "Pb"], "positions_angstrom": [[-9.73, -2.025, 5.5], [-4.218, -2.025, 5.5], [-5.786, 4.627, 5.5], [-8.162, -8.678, 5.5], [-9.242, -3.819, 6.097], [-3.73, -3.819, 6.097], [-5.298, 2.833, 6.097], [-7.674, -10.471, 6.097], [-9.18, -5.659, 5.628], [-3.667, -5.659, 5.628], [-5.236, 0.993, 5.628], [-7.611, -12.311, 5.628], [-6.732, -6.076, 6.55], [-8.3, 0.576, 6.55], [-2.788, 0.576, 6.55], [-12.244, -6.076, 6.55], [-7.557, -3.577, 6.663], [-9.126, 3.075, 6.663], [-3.614, 3.075, 6.663], [-13.07, -3.577, 6.663], [-9.948, -0.536, 6.748], [-4.436, -0.536, 6.748], [-13.892, -7.189, 6.748], [-8.38, -7.189, 6.748], [-4.898, -3.94, 7.479], [-6.466, 2.713, 7.479], [-8.841, -10.592, 7.479], [-10.41, -3.94, 7.479], [-5.951, -1.152, 7.644], [-7.52, 5.5, 7.644], [-9.895, -7.805, 7.644], [-11.463, -1.152, 7.644], [-6.561, -4.821, 7.968], [-8.13, 1.831, 7.968], [-2.618, 1.831, 7.968], [-12.074, -4.821, 7.968], [-8.76, -1.448, 8.106], [-3.248, -1.448, 8.106], [-12.704, -8.1, 8.106], [-7.191, -8.1, 8.106], [-8.364, -5.688, 8.439], [-9.932, 0.964, 8.439], [-4.42, 0.964, 8.439], [-13.876, -5.688, 8.439], [-5.574, -6.025, 9.082], [-7.142, 0.627, 9.082], [-1.63, 0.627, 9.082], [-11.086, -6.025, 9.082], [-7.254, -1.483, 9.203], [-1.742, -1.483, 9.203], [-11.198, -8.135, 9.203], [-5.685, -8.135, 9.203], [-6.89, -3.357, 9.241], [-8.459, 3.295, 9.241], [-10.834, -10.01, 9.241], [-12.403, -3.357, 9.241], [-9.612, -3.676, 10.26], [-4.091, -3.675, 10.26], [-5.658, 2.979, 10.24], [-8.042, -10.325, 10.244], [-9.31, -5.507, 10.201], [-3.796, -5.507, 10.204], [-5.363, 1.147, 10.202], [-7.74, -12.156, 10.198], [-5.456, -1.036, 10.277], [-7.024, 5.624, 10.265], [-9.403, -7.681, 10.265], [-10.97, -1.036, 10.276], [-8.184, -1.337, 10.956], [-2.668, -1.33, 10.953], [-12.12, -7.984, 10.952], [-6.614, -7.991, 10.955], [-7.754, -5.544, 11.237], [-9.325, 1.104, 11.244], [-3.809, 1.108, 11.241], [-13.262, -5.542, 11.234], [-10.003, -2.17, 11.468], [-4.474, -2.163, 11.464], [-6.046, 4.49, 11.444], [-8.437, -8.819, 11.452], [-5.024, -5.861, 11.737], [-6.591, 0.799, 11.732], [-1.073, 0.802, 11.736], [-10.532, -5.858, 11.745], [-6.061, -3.063, 12.134], [-7.642, 3.595, 12.102], [-10.036, -9.685, 12.132], [-11.593, -3.048, 12.15], [-6.607, -6.464, 12.527], [-8.166, 0.186, 12.533], [-2.65, 0.205, 12.542], [-12.118, -6.448, 12.537], [-8.919, -3.379, 12.857], [-3.391, -3.375, 12.852], [-4.975, 3.264, 12.82], [-7.376, -10.042, 12.834], [-9.827, -0.899, 12.866], [-4.306, -0.893, 12.866], [-13.765, -7.552, 12.845], [-8.262, -7.55, 12.844], [-7.347, -1.226, 13.741], [-1.838, -1.223, 13.736], [-11.327, -7.881, 13.793], [-5.809, -7.884, 13.778], [-7.271, -3.137, 13.508], [-8.821, 3.522, 13.498], [-11.239, -9.792, 13.512], [-12.824, -3.147, 13.511], [-6.81, -5.077, 13.885], [-8.349, 1.587, 13.885], [-2.828, 1.601, 13.88], [-12.338, -5.067, 13.875], [-10.709, 2.292, 16.379], [-14.505, 7.44, 16.197], [-11.172, 5.791, 16.135], [-13.62, 0.265, 16.184], [-10.233, -1.286, 16.146], [-14.09, 3.821, 16.573], [-13.178, -3.346, 16.586], [-16.948, 1.736, 16.267], [-16.143, -5.388, 16.18], [-12.784, -6.954, 16.157], [-16.444, -1.834, 16.19], [-15.67, -8.947, 16.391], [-19.436, -3.849, 16.483], [-11.881, 3.888, 19.028], [-8.582, 2.376, 19.026], [-12.311, 7.441, 19.005], [-14.879, 1.794, 19.025], [-11.482, 0.273, 18.987], [-15.327, 5.522, 19.024], [-14.438, -1.682, 19.047], [-10.984, -3.261, 18.999], [-17.241, -3.765, 18.984], [-14.018, -5.368, 19.002], [-17.757, -0.239, 18.891], [-16.981, -7.317, 18.92], [-13.555, -8.882, 19.048], [-13.181, 5.514, 21.966], [-9.851, 3.979, 21.966], [-6.521, 2.444, 21.966], [-16.09, 3.467, 21.966], [-12.76, 1.932, 21.966], [-9.43, 0.397, 21.966], [-15.67, -0.115, 21.966], [-12.34, -1.65, 21.966], [-18.579, -2.162, 21.966], [-15.249, -3.697, 21.966], [-11.919, -5.232, 21.966], [-18.159, -5.744, 21.966], [-14.829, -7.279, 21.966], [-10.68, 2.103, 24.827], [-14.431, 7.22, 24.827], [-11.101, 5.685, 24.827], [-13.59, 0.056, 24.827], [-10.26, -1.479, 24.827], [-14.01, 3.638, 24.827], [-13.169, -3.526, 24.827], [-16.92, 1.591, 24.827], [-16.079, -5.573, 24.827], [-12.749, -7.108, 24.827], [-16.499, -1.991, 24.827], [-15.658, -9.155, 24.827], [-19.409, -4.038, 24.827]]}, "structure_relaxed_by_DFT": {"cell_angstrom": [[-7.081, 6.652, 0.0], [-7.887, -13.304, 0.0], [0.0, 0.0, 30.327]], "elements": ["O", "O", "O", "O", "Ta", "Ta", "Ta", "Ta", "O", "O", "O", "O", "O", "O", "O", "O", "O", "O", "O", "O", "Ta", "Ta", "Ta", "Ta", "O", "O", "O", "O", "O", "O", "O", "O", "Ta", "Ta", "Ta", "Ta", "O", "O", "O", "O", "O", "O", "O", "O", "O", "O", "O", "O", "Ta", "Ta", "Ta", "Ta", "O", "O", "O", "O", "O", "O", "O", "O", "Ta", "Ta", "Ta", "Ta", "O", "O", "O", "O", "O", "O", "O", "O", "O", "O", "O", "O", "Ta", "Ta", "Ta", "Ta", "O", "O", "O", "O", "O", "O", "O", "O", "Ta", "Ta", "Ta", "Ta", "O", "O", "O", "O", "O", "O", "O", "O", "O", "O", "O", "O", "Ta", "Ta", "Ta", "Ta", "O", "O", "O", "O", "Pb", "Pb", "Pb", "Pb", "Pb", "Pb", "Pb", "Pb", "Pb", "Pb", "Pb", "Pb", "Pb", "Pb", "Pb", "Pb", "Pb", "Pb", "Pb", "Pb", "Pb", "Pb", "Pb", "Pb", "Pb", "Pb", "Pb", "Pb", "Pb", "Pb", "Pb", "Pb", "Pb", "Pb", "Pb", "Pb", "Pb", "Pb", "Pb", "Pb", "Pb", "Pb", "Pb", "Pb", "Pb", "Pb", "Pb", "Pb", "Pb", "Pb", "Pb", "Pb"], "positions_angstrom": [[-9.73, -2.025, 5.5], [-4.218, -2.025, 5.5], [-5.786, 4.627, 5.5], [-8.162, -8.678, 5.5], [-9.242, -3.819, 6.097], [-3.73, -3.819, 6.097], [-5.298, 2.833, 6.097], [-7.674, -10.471, 6.097], [-9.18, -5.659, 5.628], [-3.667, -5.659, 5.628], [-5.236, 0.993, 5.628], [-7.611, -12.311, 5.628], [-6.732, -6.076, 6.55], [-8.3, 0.576, 6.55], [-2.788, 0.576, 6.55], [-12.244, -6.076, 6.55], [-7.557, -3.577, 6.663], [-9.126, 3.075, 6.663], [-3.614, 3.075, 6.663], [-13.07, -3.577, 6.663], [-9.948, -0.536, 6.748], [-4.436, -0.536, 6.748], [-13.892, -7.189, 6.748], [-8.38, -7.189, 6.748], [-4.898, -3.94, 7.479], [-6.466, 2.713, 7.479], [-8.841, -10.592, 7.479], [-10.41, -3.94, 7.479], [-5.951, -1.152, 7.644], [-7.52, 5.5, 7.644], [-9.895, -7.805, 7.644], [-11.463, -1.152, 7.644], [-6.561, -4.821, 7.968], [-8.13, 1.831, 7.968], [-2.618, 1.831, 7.968], [-12.074, -4.821, 7.968], [-8.76, -1.448, 8.106], [-3.248, -1.448, 8.106], [-12.704, -8.1, 8.106], [-7.191, -8.1, 8.106], [-8.364, -5.688, 8.439], [-9.932, 0.964, 8.439], [-4.42, 0.964, 8.439], [-13.876, -5.688, 8.439], [-5.574, -6.025, 9.082], [-7.142, 0.627, 9.082], [-1.63, 0.627, 9.082], [-11.086, -6.025, 9.082], [-7.254, -1.483, 9.203], [-1.742, -1.483, 9.203], [-11.198, -8.135, 9.203], [-5.685, -8.135, 9.203], [-6.89, -3.357, 9.241], [-8.459, 3.295, 9.241], [-10.834, -10.01, 9.241], [-12.403, -3.357, 9.241], [-9.604, -3.662, 10.221], [-4.085, -3.662, 10.229], [-5.649, 2.988, 10.225], [-8.037, -10.316, 10.216], [-9.326, -5.499, 10.207], [-3.811, -5.5, 10.21], [-5.375, 1.149, 10.215], [-7.758, -12.154, 10.211], [-5.458, -1.034, 10.259], [-7.027, 5.621, 10.254], [-9.405, -7.682, 10.249], [-10.973, -1.034, 10.255], [-8.182, -1.328, 10.933], [-2.667, -1.325, 10.934], [-12.12, -7.976, 10.933], [-6.613, -7.982, 10.932], [-7.766, -5.548, 11.22], [-9.336, 1.102, 11.23], [-3.822, 1.099, 11.236], [-13.276, -5.546, 11.223], [-10.002, -2.167, 11.453], [-4.474, -2.16, 11.455], [-6.047, 4.491, 11.446], [-8.438, -8.82, 11.444], [-5.035, -5.842, 11.718], [-6.605, 0.812, 11.718], [-1.09, 0.818, 11.725], [-10.543, -5.838, 11.724], [-6.055, -3.048, 12.111], [-7.628, 3.606, 12.105], [-10.014, -9.685, 12.129], [-11.574, -3.038, 12.131], [-6.612, -6.454, 12.535], [-8.177, 0.199, 12.545], [-2.658, 0.215, 12.568], [-12.12, -6.435, 12.548], [-8.932, -3.363, 12.831], [-3.409, -3.359, 12.838], [-4.979, 3.293, 12.829], [-7.366, -10.02, 12.815], [-9.836, -0.886, 12.847], [-4.315, -0.884, 12.858], [-13.772, -7.534, 12.84], [-8.268, -7.541, 12.834], [-7.371, -1.21, 13.727], [-1.855, -1.209, 13.728], [-11.33, -7.855, 13.764], [-5.814, -7.859, 13.753], [-7.282, -3.128, 13.479], [-8.838, 3.532, 13.486], [-11.234, -9.774, 13.509], [-12.816, -3.127, 13.494], [-6.836, -5.062, 13.851], [-8.374, 1.6, 13.864], [-2.862, 1.613, 13.874], [-12.344, -5.048, 13.859], [-10.733, 2.242, 16.232], [-14.328, 7.34, 16.201], [-11.226, 5.671, 16.15], [-13.617, 0.207, 16.228], [-10.254, -1.352, 16.164], [-13.984, 3.81, 16.528], [-13.258, -3.294, 16.555], [-16.837, 1.703, 16.189], [-15.898, -5.424, 16.194], [-12.868, -7.047, 16.172], [-16.417, -1.896, 16.158], [-15.591, -9.084, 16.372], [-19.585, -3.823, 16.409], [-11.816, 3.832, 19.001], [-8.593, 2.326, 18.923], [-12.215, 7.415, 19.036], [-14.858, 1.816, 18.983], [-11.444, 0.27, 19.018], [-15.289, 5.512, 18.987], [-14.46, -1.656, 19.059], [-10.969, -3.314, 18.914], [-17.253, -3.802, 18.877], [-13.929, -5.374, 19.026], [-17.718, -0.238, 18.883], [-16.889, -7.331, 18.868], [-13.544, -8.885, 19.084], [-13.186, 5.517, 21.801], [-9.856, 3.982, 21.801], [-6.526, 2.447, 21.801], [-16.096, 3.47, 21.801], [-12.766, 1.935, 21.801], [-9.436, 0.4, 21.801], [-15.675, -0.112, 21.801], [-12.345, -1.647, 21.801], [-18.585, -2.159, 21.801], [-15.255, -3.694, 21.801], [-11.925, -5.229, 21.801], [-18.164, -5.741, 21.801], [-14.834, -7.276, 21.801], [-10.686, 2.105, 24.661], [-14.437, 7.222, 24.661], [-11.106, 5.687, 24.661], [-13.595, 0.059, 24.661], [-10.265, -1.477, 24.661], [-14.016, 3.64, 24.661], [-13.175, -3.523, 24.661], [-16.926, 1.594, 24.661], [-16.084, -5.57, 24.661], [-12.754, -7.105, 24.661], [-16.505, -1.988, 24.661], [-15.664, -9.152, 24.661], [-19.414, -4.035, 24.661]]}, "run_times": ["search of a film's placings with PET-MAD (164 atoms): 200 s on 16 vCPUs (AMD EPYC).", "r²SCAN+rVV10 relaxation of a slab, 5 runs (52 to 164 atoms): 87 to 520 s each on 16 vCPUs (AMD EPYC, Intel Xeon).", "r²SCAN+rVV10 levels of a slab (164 atoms): 296 s on 16 vCPUs (Intel Xeon)."]}